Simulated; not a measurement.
{"formula": "LaPd2BiSb", "space_group": "P4/nmm", "property": "relaxed structure and formation energy", "method": {"name": "r²SCAN", "program": "dft", "known_error": "On compounds other than oxides and halides in our tests, it missed measured formation enthalpies by 0.06 eV per atom and volumes by 1.6% on average. Its competing phases and elements may have used any of our builds. Put on one zero, their energies agreed within 0.13 meV per atom in nine of ten, but about one magnetic run in fifty ended in another state."}, "notes": ["A learned potential took the relaxation's first steps, and DFT finished it. No distortion of lower symmetry was looked for, except any that an order of spins or orbitals brings, so the crystal may be unstable against one.", "The values with spin–orbit coupling rest on a further run, with no atom moved. All the others leave it out. In our tests on four compounds of Pb, formation energies lay 0.12 eV per atom below measured enthalpies on average without the coupling, and 0.03 below with it.", "The hull is built from a list of measured and predicted phases of these elements, in the same method. Most of those were relaxed by a learned potential and then loosely by DFT, which in a few left the potential's cell as it was.", "In our tests the cohesive energies of 22 transition metals missed by 0.4 eV per atom on average, and a compound carries its elements' errors in proportion.", "Without spin–orbit coupling, which lowers free atoms of Tl, Pb, Bi and Po, the cohesive energy is too high.", "The states at the Fermi level are averaged over about 0.1 eV.", "A label such as Pd1 counts that element's sites, in the structure's order.", "Our list of phases has no other structure of this formula, so none was compared."], "structure": {"origin_choice": 2, "cell": {"a": 4.659, "c": 11.024}, "sites": [["La", "2c", 0.25, 0.25, 0.2248], ["Pd", "2a", 0.75, 0.25, 0], ["Pd", "2c", 0.25, 0.25, 0.6431], ["Bi", "2b", 0.75, 0.25, 0.5], ["Sb", "2c", 0.25, 0.25, 0.8764]], "relaxed_in": "r²SCAN", "before_relaxation": {"source": "a calculated one from the Open Quantum Materials Database", "space_group": "P4/nmm", "origin_choice": 2, "cell": {"a": 4.683, "c": 10.961}, "sites": [["La", "2c", 0.25, 0.25, 0.227], ["Pd", "2a", 0.75, 0.25, 0], ["Pd", "2c", 0.25, 0.25, 0.643], ["Bi", "2b", 0.75, 0.25, 0.5], ["Sb", "2c", 0.25, 0.25, 0.8768]]}}, "values": {"formation_energy_eV_per_atom": -0.86, "energy_above_hull_meV_per_atom": 20, "cohesive_energy_eV_per_atom": 4.25, "band_gap_eV": 0.0, "states_at_fermi_level_per_eV_per_atom": 0.5, "unenhanced_sommerfeld_coefficient_mJ_per_K2_per_mol_of_atoms": 1.17, "density_g_per_cm3": 9.47, "volume_Å3_per_atom": 23.93, "magnetic_order": "none", "formation_energy_with_spin_orbit_eV_per_atom": -0.837, "band_gap_with_spin_orbit_eV": 0.0, "states_at_fermi_level_with_spin_orbit_per_eV_per_atom": 0.49, "dimensions_of_bonding": 3, "is_polar": false, "nearest_neighbours_Å": {"Pd–Sb": 2.57, "Pd–Bi": 2.81, "La–Pd": 3.4}, "neighbours": {"La": "8 Pd (4 at 3.40 and 4 at 3.60 Å), 5 Sb (4 at 3.48 and 1 at 3.84 Å) and 4 Bi at 3.82 Å", "Pd1": "4 Sb at 2.70 Å, 4 Pd at 3.29 Å and 4 La at 3.40 Å", "Pd2": "1 Sb at 2.57 Å, 4 Bi at 2.81 Å and 4 La at 3.60 Å", "Bi": "4 Pd at 2.81 Å, 4 Bi at 3.29 Å and 4 La at 3.82 Å [distorted cuboctahedron]", "Sb": "5 Pd (1 at 2.57 and 4 at 2.70 Å) and 4 La at 3.48 Å [1 more La at 3.84 Å]"}, "lowest_mixture_of_other_formulas": [{"formula": "LaPdSb", "space_group": "P6_3/mmc", "share_of_atoms": 0.6, "formation_energy_eV_per_atom": -1.268, "structure_is_from": "the Materials Project"}, {"formula": "PdBi", "space_group": "P6_3/mmc", "share_of_atoms": 0.4, "formation_energy_eV_per_atom": -0.298, "structure_is_from": "the Materials Project"}], "energy_above_that_mixture_meV_per_atom": 20}, "notes_on_the_results": {"notes": ["The formation energy is relative to double hcp La, fcc Pd (ferromagnetic in r²SCAN, unlike the real metal; the moments lower that metal by about 10 meV per Pd atom), rhombohedral Bi and rhombohedral Sb.", "No lower state came from starting with parallel or opposed spins."]}, "run_times": {"relaxation_and_ground_state": ["The learned potential PET-MAD, first guess at the structure, which DFT may not use (10 atoms): 13 s on 4 vCPUs (AMD EPYC).", "r²SCAN single point, 9 runs: from 10 s (10 atoms, 128 k-points, light settings) to 36 s (20 atoms, 64 k-points, spin-polarised, light settings) on 4 vCPUs (AMD EPYC), summing to 3.1 min.", "r²SCAN single point, 2 runs (20 atoms, 64 k-points, spin-polarised, light settings): 17 s each on 16 vCPUs (AMD EPYC).", "r²SCAN relaxation (10 atoms, 192 k-points, 5 steps): 15 s on 16 vCPUs (AMD EPYC).", "r²SCAN single point with band energies (10 atoms, 196 k-points, bands at 93 k-points): 9 s on 16 vCPUs (AMD EPYC).", "r²SCAN single point with density of states (10 atoms, 147 k-points, 1,176-point k-mesh for the density of states): 11 s on 16 vCPUs (AMD EPYC).", "r²SCAN+SOC single point with density of states (10 atoms, 147 k-points, 1,176-point k-mesh for the density of states): 39 s on 16 vCPUs (AMD EPYC).", "Together these used 42 vCPU-minutes."]}}